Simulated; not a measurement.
{"subject": "a clean grain boundary", "material": "W (bcc)", "boundary": "Σ77 (8-23)[11-2] symmetric tilt boundary", "method": "Plane-wave PAW DFT in our DFT code, at 0 K, without vibrations or spin–orbit coupling. The cell is a periodic bicrystal of 140 atoms, with two equivalent boundaries about 13 Å apart. r²SCAN relaxed its atoms (to 0.01 eV/Å, from a shaken start in place of the program's test for saddles) and its third vector, with the other two held at r²SCAN's bulk lattice. The boundary's energy is the bicrystal's excess over the perfect crystal, on the same k-points in the plane. The work of separation is the energy to part one boundary into two faces in the same repeat, so it has no plastic work and no larger reconstruction. The faces are as the cut leaves them, and may keep part of the boundary. r²SCAN relaxed the faces on a coarser mesh, and their energy is on the bicrystal's. The values in PBEsol and RPBE are single points on r²SCAN's structures, scaled evenly to each method's own bulk volume. The bicrystal's mesh has 40 k-points, a Gaussian smearing of 0.15 eV is extrapolated to none, and the smooth cutoff's middle is 450 eV in r²SCAN, 450 eV in PBEsol and 450 eV in RPBE. The search for lower electronic states was on for these energies.", "search": "Potentials only proposed the structures. 4,850 trials, many with annealing, varied the grains' slide and the boundary's number of atoms, in one coincidence cell alone. Most ran on the learned potential NEP89, and the learned potential PET-MAD ranked the best. The first two searches, which were independent, ended on the same energy. r²SCAN relaxed 3 candidates, and this is the lowest that ended soundly, or the simplest within 0.003 J/m² plus 0.7% of it. The cut is the weakest that the potential found among 117 flat and wavy ones, with the two weakest compared in r²SCAN.", "lab_check": "This sort missed its lab check, of clean boundaries in metals. The median of three of our higher-energy boundaries stood for a polycrystal. The energies were measured hot, and ours are at 0 K. Works of separation are unchecked.", "our_tests": "These are of samples from all our crystals. Of 62 boundaries searched again, about three times as long and from other seeds, 4 fell by 3 to 5% in energy and no other by over 1%. In 30, grains 1.7 times as thick changed the energy by 1.3% on average (at most 6.5%), and the excess volume by 0.03 Å (10% of its mean). Relaxing 13 again, with no symmetry and the program's own tolerances and test for saddles, left 12 within 0.5%, while one grain of the other transformed. On six, VASP's r²SCAN was within 3% of our DFT code's in the work of separation, and in the energy within 4%, or 0.003 J/m² for a twin of 0.02.", "geometry": {"relation": "The upper grain is the lower one turned by 180° about the boundary's normal.", "disorientation_deg": 48.5, "lower_grain's_directions": {"x": "[11-2]", "y": "[1 19 10]"}, "r²SCAN_lattice_constants_A": [3.169, 3.169, 3.169], "in_series": ["symmetric tilt about [11-2], at 72.6° (the tilt angle, which is 0° on (1-10))"]}, "boundary_energy_J_m2": {"r²SCAN": 2.844, "PBEsol": 2.719, "RPBE": 2.524}, "work_of_separation_J_m2": {"r²SCAN": 5.21, "PBEsol": 5.41, "RPBE": 4.53}, "agreement": "The methods agree on the sign of the boundary's energy, and span 11% of r²SCAN's value. The methods agree on the sign of the work of separation, and span 17% of r²SCAN's value.", "r²SCAN_plain_faces": {"about": "r²SCAN relaxed the perfect crystal's slab, 14 Å thick or more and in its smallest repeat, at the flat cut on this plane that the potential found weakest. Where the grains' planes differ, it's the mean of their two slabs. The work to those faces is the work of that cleaving less the boundary's energy.", "work_of_cleaving_the_perfect_crystal_J_m2": 8.04, "work_of_separation_to_those_faces_J_m2": 5.2}, "r²SCAN_form": {"about": "A bond joins atoms within 3.83 Å. An atom is disturbed if its nearest shells, of twelve or more atoms, lie, as a root mean square, over a tenth of the shortest bond from their places in either grain. A hole's radius is the distance from its middle to the nearest nucleus. Counts are for one boundary.", "excess_volume_A3_per_A2": 0.32, "repeat_in_coincidence_cells": 1, "repeat's_area_A2": 88.1, "the_boundary's_plane_is": "no mirror or glide plane", "disturbed_atoms_per_nm2": 34.0, "net_bonds_missing_per_nm2": 12.5, "bonds_cut_in_separation_per_nm2": 56.7, "shortest_distances_A": {"bicrystal": {"W–W": 2.48}, "bulk": {"W–W": 2.74}}, "roomiest_hole's_radius_A": {"bicrystal": 2.31, "bulk": 1.77}}, "r²SCAN_sites": {"about": "The 12 most disturbed of the boundary's unlike sites, and then the bulk's.", "columns": ["element", "height_over_the_boundary_A", "in_each_repeat", "bonds", "shortest_bond_A", "mean_bond_A", "voronoi_volume_A3", "bader_charge_e"], "rows": [["W", 0.96, 1, 12, 2.63, 2.88, 16.6, -0.13], ["W", -0.32, 1, 12, 2.56, 2.86, 15.7, -0.1], ["W", 1.14, 1, 16, 2.75, 3.15, 19.1, 0.17], ["W", -0.36, 1, 12, 2.6, 2.89, 16.2, -0.1], ["W", 0.92, 1, 12, 2.59, 2.83, 15.5, -0.08], ["W", -0.3, 1, 13, 2.48, 2.94, 15.9, -0.06], ["W", -1.62, 1, 12, 2.62, 2.84, 15.6, -0.1], ["W", -0.19, 1, 13, 2.65, 3.02, 17.9, -0.07], ["W", 0.55, 1, 13, 2.63, 2.97, 17.0, -0.03], ["W", -1.21, 1, 13, 2.59, 2.96, 16.7, -0.05], ["W", -0.46, 1, 13, 2.67, 3.0, 17.5, -0.08], ["W", 2.16, 1, 12, 2.48, 2.86, 16.0, -0.02], ["W", "bulk", null, 14, 2.74, 2.93, 15.9, 0.0]]}, "r²SCAN_other_forms": [{"repeat_in_coincidence_cells": 1, "boundary_energy_J_m2": 2.919, "excess_volume_A3_per_A2": 0.34}, {"repeat_in_coincidence_cells": 1, "boundary_energy_J_m2": 2.92, "excess_volume_A3_per_A2": 0.34}], "r²SCAN_structure": {"about": "The relaxed bicrystal, in Cartesian Å. One boundary lies at z = 12.96, and the other at about 0.", "cell": [[7.762, 0.0, 0.0], [-1.294, 11.352, 0.0], [0.0, 0.0, 25.922]], "atoms": ["W 5.16 5.44 0.55", "W 1.33 2.10 0.92", "W 3.82 9.91 0.96", "W 0.02 6.43 0.99", "W 6.52 10.64 1.14", "W 3.90 2.73 1.15", "W 2.60 7.16 1.31", "W 6.44 3.42 1.76", "W 1.23 11.27 2.16", "W 5.15 7.78 2.22", "W 1.33 4.32 2.35", "W 5.16 0.73 2.50", "W -0.03 8.56 2.59", "W 3.86 5.00 2.82", "W -0.04 1.43 3.08", "W 2.56 9.23 3.24", "W 6.46 5.71 3.38", "W 2.59 2.21 3.63", "W 5.17 10.02 3.74", "W 1.28 6.49 3.87", "W 5.15 2.92 4.11", "W -0.04 10.73 4.33", "W 3.86 7.20 4.46", "W -0.02 3.68 4.65", "W 3.88 0.13 4.88", "W 6.47 7.94 5.01", "W 2.57 4.42 5.20", "W 6.44 0.86 5.40", "W 1.28 8.67 5.55", "W 5.15 5.14 5.72", "W 1.28 1.60 5.93", "W 3.86 9.41 6.10", "W -0.02 5.88 6.26", "W 3.86 2.35 6.48", "W 6.44 10.15 6.64", "W 2.57 6.62 6.81", "W 6.44 3.08 6.99", "W 1.27 10.88 7.19", "W 5.13 7.34 7.33", "W 1.27 3.82 7.54", "W 5.15 0.28 7.74", "W -0.01 8.09 7.89", "W 3.86 4.56 8.11", "W -0.02 1.02 8.26", "W 2.56 8.81 8.48", "W 6.43 5.27 8.59", "W 2.56 1.76 8.82", "W 5.14 9.58 8.96", "W 1.27 6.04 9.13", "W 5.14 2.51 9.37", "W 0.00 10.28 9.52", "W 3.84 6.76 9.75", "W -0.05 3.20 9.85", "W 2.52 11.01 10.06", "W 6.45 7.51 10.09", "W 2.57 4.05 10.47", "W 6.46 0.47 10.57", "W 1.28 8.09 11.08", "W 5.12 4.74 11.10", "W 1.26 1.15 11.16", "W 3.84 8.90 11.33", "W -0.05 5.35 11.34", "W 3.84 2.01 11.65", "W 6.50 9.82 11.76", "W 6.39 2.63 12.43", "W 1.24 10.46 12.50", "W 1.20 3.33 12.60", "W 6.37 7.24 12.64", "W 3.79 11.22 12.66", "W 3.82 6.53 12.77", "W 1.31 5.92 13.51", "W 5.14 9.26 13.89", "W 2.65 1.44 13.93", "W 6.45 4.93 13.95", "W -0.05 0.71 14.10", "W 2.56 8.63 14.11", "W 3.87 4.19 14.27", "W 0.03 7.93 14.72", "W 5.24 0.08 15.13", "W 1.32 3.58 15.18", "W 5.14 7.03 15.31", "W 1.31 10.63 15.46", "W 6.49 2.79 15.55", "W 2.61 6.35 15.78", "W 6.51 9.92 16.04", "W 3.91 2.12 16.20", "W 0.00 5.64 16.34", "W 3.88 9.14 16.59", "W 1.30 1.34 16.70", "W 5.19 4.87 16.83", "W 1.32 8.43 17.07", "W 6.51 0.63 17.29", "W 2.61 4.15 17.42", "W 6.49 7.68 17.61", "W 2.59 11.22 17.84", "W 0.00 3.41 17.98", "W 3.90 6.93 18.16", "W 0.03 10.49 18.36", "W 5.19 2.68 18.51", "W 1.31 6.21 18.68", "W 5.19 9.75 18.89", "W 2.61 1.94 19.06", "W 6.49 5.47 19.22", "W 2.61 9.00 19.44", "W 0.03 1.21 19.60", "W 3.90 4.73 19.77", "W 0.03 8.27 19.95", "W 5.20 0.47 20.15", "W 1.34 4.01 20.29", "W 5.19 7.53 20.50", "W 1.32 11.07 20.70", "W 6.48 3.26 20.85", "W 2.61 6.79 21.07", "W 6.48 10.33 21.22", "W 3.91 2.54 21.44", "W 0.04 6.08 21.55", "W 3.91 9.59 21.78", "W 1.33 1.77 21.92", "W 5.19 5.32 22.09", "W 1.33 8.84 22.33", "W 6.47 1.07 22.48", "W 2.62 4.60 22.71", "W 6.52 8.16 22.81", "W 3.95 0.34 23.02", "W 0.02 3.84 23.05", "W 3.90 7.30 23.43", "W 0.01 10.88 23.53", "W 5.19 3.26 24.04", "W 1.35 6.61 24.06", "W 5.21 10.21 24.12", "W 2.63 2.45 24.29", "W 6.52 6.00 24.30", "W 2.63 9.34 24.61", "W -0.03 1.54 24.72", "W 0.08 8.72 25.39", "W 5.23 0.89 25.46", "W 5.27 8.03 25.56", "W 0.09 4.11 25.60", "W 2.67 0.13 25.62", "W 2.65 4.82 25.74"]}, "run_times": ["search for the boundary's low forms, on the learned potential NEP89 (in LAMMPS) and the learned potential PET-MAD, 2 runs: 991 to 1,387 s each on 16 vCPUs (AMD EPYC).", "r²SCAN relaxation of the bulk, in our DFT code (1 atoms): 18 s on 16 vCPUs (AMD EPYC).", "r²SCAN relaxation of one form of the boundary, with single points of it and of the perfect crystal, in our DFT code, 3 runs (140 to 142 atoms): 903 to 1,300 s each on 32 vCPUs (AMD EPYC 9755).", "r²SCAN single points of the bicrystal and the perfect crystal, in our DFT code, 3 runs (140 to 142 atoms): 1,799 to 3,391 s each on 32 vCPUs (AMD EPYC, AMD EPYC 9755).", "search for the weakest cut, on the learned potential PET-MAD (140 atoms): 116 s on 16 vCPUs (AMD EPYC).", "r²SCAN relaxation and single point of the cleaved cell, in our DFT code, 2 runs (140 atoms): 2,061 to 3,122 s each on 32 vCPUs (AMD EPYC, Intel Xeon).", "PBEsol relaxation of the bulk, in our DFT code (1 atoms): 13 s on 16 vCPUs (AMD EPYC).", "PBEsol single points of the bicrystal and the perfect crystal, in our DFT code (140 atoms): 1,924 s on 32 vCPUs (Intel Xeon).", "PBEsol single point of the cleaved cell, in our DFT code, in which at least one calculation stopped for want of memory: 804 s on 32 vCPUs (Intel Xeon).", "PBEsol single point of the cleaved cell, in our DFT code (140 atoms): 43 s on one H100.", "RPBE relaxation of the bulk, in our DFT code (1 atoms): 14 s on 16 vCPUs (AMD EPYC).", "RPBE single points of the bicrystal and the perfect crystal, in our DFT code (140 atoms): 2,174 s on 32 vCPUs (Intel Xeon).", "RPBE single point of the cleaved cell, in our DFT code (140 atoms): 778 s on 32 vCPUs (AMD EPYC).", "search for the perfect crystal's weakest flat cut, on the learned potential PET-MAD (78 atoms): 36 s on 8 vCPUs (AMD EPYC).", "r²SCAN relaxation and single point of the cleaved cell, in our DFT code (78 atoms): 1,443 s on 16 vCPUs (AMD EPYC)."]}